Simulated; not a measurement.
{"series": "Loss of NH2 from M(NH2)2(NMe2) as a radical, in the gas", "what_changes": "the central atom, M", "about": "These values are gathered from the members' own records, and the series may have further members that aren't given here. A pair of members is compared in the methods that have both. The methods disagree on it if two put it in opposite orders, each by more than any stated margin, and it's otherwise too close to tell if one is within that margin. Signs are counted likewise. A percentage is null where the mean size is within the margin. Agreement between methods doesn't show that they're right.", "quantities": [{"quantity": "the reaction's enthalpy at 298 K, in kJ/mol", "methods_and_checks": ["Single points, in Gaussian bases, on PBE0-D3(BJ) structures, with shared vibrational and spin–orbit terms. CCSD(T) is in a triple-zeta basis, with MP2's correction to quadruple zeta. A member may never have been made. The check that follows covers only the members that are marked as within it. On 36 measured main-group bond enthalpies (nearly all to H, halogens or alkyls, and none of them to Ga or In), ωB97M-V is off by a mean of 10 kJ/mol (3.1%), and passes the marks that were set beforehand."], "members": [{"member": "B(NH2)2(NMe2)", "ωB97M-V": 523.1, "PBE0-D3(BJ)": 498.8, "r²SCAN-D4": 481.8, "ωB97M(2)": 518.5, "CCSD(T)": 510.0}, {"member": "Al(NH2)2(NMe2)", "ωB97M-V": 458.9, "PBE0-D3(BJ)": 426.8, "r²SCAN-D4": 420.9, "ωB97M(2)": 448.2, "CCSD(T)": 444.9}, {"member": "Ga(NH2)2(NMe2)", "ωB97M-V": 374.1, "PBE0-D3(BJ)": 360.3, "r²SCAN-D4": 347.9, "ωB97M(2)": 378.1, "CCSD(T)": 377.4}, {"member": "In(NH2)2(NMe2)", "ωB97M-V": 302.9, "PBE0-D3(BJ)": 281.9, "r²SCAN-D4": 263.3, "ωB97M(2)": 305.5, "CCSD(T)": 298.8}], "agreement": {"margin": 4.0, "all methods": {"on_each_member's_sign": {"agree": 4, "disagree": 0}, "on_each_pair's_order": {"agree": 6, "disagree": 0}}, "PBE0-D3(BJ) against ωB97M-V": {"on_each_member's_sign": {"agree": 4, "disagree": 0}, "on_each_pair's_order": {"agree": 6, "disagree": 0}, "mean_difference": -22.8, "mean_absolute_difference_as_percent_of_the_mean_size": 5.5, "mean_absolute_difference_in_changes_between_members_as_percent_of_their_mean_size": 7.8}, "r²SCAN-D4 against ωB97M-V": {"on_each_member's_sign": {"agree": 4, "disagree": 0}, "on_each_pair's_order": {"agree": 6, "disagree": 0}, "mean_difference": -36.3, "mean_absolute_difference_as_percent_of_the_mean_size": 8.7, "mean_absolute_difference_in_changes_between_members_as_percent_of_their_mean_size": 6.3}, "ωB97M(2) against ωB97M-V": {"on_each_member's_sign": {"agree": 4, "disagree": 0}, "on_each_pair's_order": {"agree": 6, "disagree": 0}, "mean_difference": -2.17, "mean_absolute_difference_as_percent_of_the_mean_size": 1.3, "mean_absolute_difference_in_changes_between_members_as_percent_of_their_mean_size": 6.9}, "CCSD(T) against ωB97M-V": {"on_each_member's_sign": {"agree": 4, "disagree": 0}, "on_each_pair's_order": {"agree": 6, "disagree": 0}, "mean_difference": -6.98, "mean_absolute_difference_as_percent_of_the_mean_size": 2.1, "mean_absolute_difference_in_changes_between_members_as_percent_of_their_mean_size": 8.2}}}, {"quantity": "the length of the bond that breaks, in Å", "methods_and_checks": ["Relaxed in PBE0-D3(BJ), in the DFT code. On 33 measured gas-phase bond lengths, PBE0-D3(BJ) is off by a mean of 0.009 Å (0.5%), and passes the marks that were set beforehand."], "members": [{"member": "B(NH2)2(NMe2)", "PBE0-D3(BJ)": 1.43}, {"member": "Al(NH2)2(NMe2)", "PBE0-D3(BJ)": 1.771}, {"member": "Ga(NH2)2(NMe2)", "PBE0-D3(BJ)": 1.818}, {"member": "In(NH2)2(NMe2)", "PBE0-D3(BJ)": 2.028}]}]}